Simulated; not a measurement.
{"formula": "PbFe3O(PO4)3", "space_group": "P2_1/m", "property": "Bader charges", "method": {"name": "r²SCAN+U (U = 2.5 eV on Fe), with Bader's analysis of the density", "program": "our DFT code", "known_error": "In our tests on over 100 crystals, our DFT code's and VASP's mean charges of an element differed by 0.01 e in the median, and by about 0.3 e at most, in perchlorates, where our DFT code's match a calculation with all the electrons."}, "notes": ["Sites are numbered by element in the order of the structure's list, and are given only where an element's atoms differ by 0.05 e or more.", "A Bader charge is not an oxidation state: in a salt it's usually smaller, and in an alloy it also counts how the atoms share the space.", "Our own script averages the atoms' charges, and gives any maximum of the density on a bond between two like atoms of a non-metal or metalloid to those atoms.", "The values leave out spin–orbit coupling.", "The remaining notes are on the crystal's structure and ground state.", "In our tests on oxides, the gap in r²SCAN with a U missed measured ones by 0.5 eV on average, and was about as often too wide as too narrow.", "r²SCAN+U can choose the wrong magnetic order, or give one to a crystal that really has none."], "caution": "The crystal's structure or ground state is in some doubt; see the notes after the results.", "values": {"mean_charges_e": {"Pb": 1.56, "Fe": 2.01, "P": 3.88, "O": -1.48}, "charges_of_unlike_sites_e": {"O1": -1.47, "O2": -1.2, "O3": -1.5, "O4": -1.5, "O5": -1.51, "O6": -1.51, "O7": -1.51, "O8": -1.51, "O9": -1.5, "O10": -1.51}, "mean_basin_volumes_Å3": {"Pb": 20.9, "Fe": 8.2, "P": 2.8, "O": 15.0}}, "structure": {"cell": {"a": 7.615, "b": 6.385, "c": 10.411, "beta": 99.86}, "sites": [["Pb", "2e", 0.3359, 0.25, 0.7991], ["Fe", "2a", 0, 0, 0], ["Fe", "2e", 0.3466, 0.25, 0.1959], ["Fe", "2e", 0.7879, 0.25, 0.4414], ["P", "2e", 0.2161, 0.25, 0.4785], ["P", "2e", 0.6862, 0.25, 0.1152], ["P", "2e", 0.7458, 0.25, 0.7633], ["O", "2e", 0.0223, 0.25, 0.406], ["O", "2e", 0.122, 0.25, 0.0903], ["O", "2e", 0.3439, 0.25, 0.382], ["O", "2e", 0.4933, 0.25, 0.0416], ["O", "2e", 0.6535, 0.25, 0.2583], ["O", "2e", 0.7963, 0.25, 0.6286], ["O", "2e", 0.9205, 0.25, 0.8673], ["O", "4f", 0.2103, 0.5538, 0.9124], ["O", "4f", 0.2505, 0.0579, 0.5702], ["O", "4f", 0.3685, 0.5614, 0.2109]], "relaxed_in": "r²SCAN+U (U = 2.5 eV on Fe)", "starting_structure": "a calculated one from the Materials Project"}, "ground_state": {"method": "r²SCAN+U", "program": "our DFT code", "energy_above_hull_meV_per_atom": 0, "magnetic_order": "ferrimagnetic", "kind_of_order_is_decided_in_this_method": false}, "notes_on_the_results": {"notes": ["The remaining notes are on the crystal's structure and ground state.", "The magnetic order is undecided, since the lowest states are too close to rank with confidence."]}, "run_times": {"this_property": ["Our DFT code, r²SCAN+U single point with Bader charges (40 atoms, 72 k-points, spin-polarised): 79 s on 16 vCPUs (AMD EPYC)."]}}